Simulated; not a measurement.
{"formula": "K2NaPaBr8", "space_group": "P2/m", "property": "spin–orbit splittings at the band edges", "method": {"name": "r²SCAN with spin–orbit coupling", "program": "dft", "known_error": "In our tests on 11 semiconductors with no atom heavier than tellurium, r²SCAN's split-off energies were typically 5% under the measured ones (in Carrier and Wei, arXiv:cond-mat/0403409), while its gaps are usually too narrow, and its spin splittings have had only one test against measurement (Sakano et al., arXiv:1205.3005)."}, "notes": ["The bands, and so the gap, were made self-consistent with spin–orbit coupling, with no atom moved.", "The crystal has an inversion, which with time reversal keeps every level twofold, so no band's spins are split.", "Coordinates of k are in the reciprocal axes of the conventional cell.", "The remaining notes are on the crystal's structure and ground state.", "Few compounds of Pa have been made, so a missing competing phase is likelier than usual.", "Where empty 5f levels set the gap, that in r²SCAN+rVV10 can be far narrower than a hybrid functional's, and we haven't tested it against measurement.", "With spin–orbit coupling a gap in r²SCAN+rVV10 is usually too narrow, so it needn't be nearer the real one than the gap without."], "values": {"r²SCAN_gap_without_the_coupling_eV": 1.04, "r²SCAN_gap_with_the_coupling_eV": 0.85, "valence_top_at": "zone-boundary point k = (0.5, 0.5, −0.5)", "conduction_bottom_at": "Γ", "valence_spin_splitting_meV": 0, "valence_spin_splitting_coefficient_α_eV_Å": 0, "conduction_spin_splitting_meV": 0, "conduction_spin_splitting_coefficient_α_eV_Å": 0}, "structure": {"cell": {"a": 6.435, "b": 9.164, "c": 7.613, "beta": 91.19}, "sites": [["K", "2i", 0, 0.2317, 0], ["Na", "1g", 0.5, 0, 0.5], ["Pa", "1h", 0.5, 0.5, 0.5], ["Br", "2m", 0.2445, 0, 0.2136], ["Br", "2n", 0.2754, 0.5, 0.1915], ["Br", "4o", 0.2537, 0.2888, 0.6296]], "relaxed_in": "r²SCAN+rVV10", "starting_structure": "a calculated one from the Alexandria database"}, "ground_state": {"method": "r²SCAN+rVV10", "program": "dft", "energy_above_hull_meV_per_atom": 81, "magnetic_order": "none"}, "notes_on_the_results": {"notes": ["Without the coupling, neither edge is a threefold level that lies clear of the other bands, so no split-off energy is given."]}, "run_times": {"this_property": ["r²SCAN single point, 2 runs (12 atoms): 5 s (24 k-points) and 11 s (90 k-points) on 4 vCPUs (AMD EPYC).", "r²SCAN single point with band energies, 2 runs (12 atoms, 24 k-points): 6 s (bands at 36 k-points) and 12 s (bands at 77 k-points) on 16 vCPUs.", "r²SCAN single point with band energies (12 atoms, 24 k-points, bands at 20 k-points): 7 s on 4 vCPUs (AMD EPYC).", "r²SCAN+SOC single point with band energies (12 atoms, 24 k-points, with a search for the band edges over many further k-points): 7 s on 16 vCPUs (AMD EPYC).", "Together these used 8.2 vCPU-minutes."]}}